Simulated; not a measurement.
{"formula": "BaMnSi3O9", "space_group": "P-6c2", "property": "relaxed structure and formation energy", "method": {"name": "r²SCAN+U (U = 1.7 eV on Mn)", "program": "dft", "known_error": "On oxides and halides with a U in our tests, it missed measured formation enthalpies by 0.03 eV per atom and volumes by 1% on average. Its competing phases and elements may have used any of our builds. Put on one zero, their energies agreed within 0.13 meV per atom in nine of ten, but about one magnetic run in fifty ended in another state."}, "notes": ["A learned potential took the relaxation's first steps, and DFT finished it. No distortion of lower symmetry was looked for, except any that an order of spins or orbitals brings, so the crystal may be unstable against one.", "The hull is built from a list of measured and predicted phases of these elements, in the same method. Most of those were relaxed by a learned potential and then loosely by DFT, which in a few left the potential's cell as it was.", "The energies of the metals with a U, and of O₂, F₂ and Cl₂, each have a shift that is fitted to measured formation enthalpies.", "A label such as O1 counts that element's sites, in the structure's order.", "The formation energy is relative to bcc Ba, Mn's fitted energy, diamond Si and O₂'s fitted energy.", "Our list of phases has no other structure of this formula, so none was compared.", "Its gap is called direct or indirect in the zone of the magnetic cell, which is twice as large as the crystal's primitive cell and folds its bands.", "In our tests on oxides, the gap in r²SCAN with a U missed measured ones by 0.5 eV on average, and was about as often too wide as too narrow.", "r²SCAN+U can choose the wrong magnetic order, or give one to a crystal that really has none."], "structure": {"cell": {"a": 6.584, "c": 9.639}, "sites": [["Ba", "2a", 0, 0, 0], ["Mn", "2c", "1/3", "2/3", 0], ["Si", "6k", 0.4529, 0.0383, 0.25], ["O", "6k", 0.4067, 0.263, 0.25], ["O", "12l", 0.1009, 0.4266, 0.1103]], "relaxed_in": "r²SCAN+U (U = 1.7 eV on Mn)", "before_relaxation": {"source": "a guess, made by putting other elements into another crystal's structure, and relaxing or resizing it with learned potentials", "space_group": "P-6c2", "cell": {"a": 6.578, "c": 9.642}, "sites": [["Ba", "2a", 0, 0, 0], ["Mn", "2c", "1/3", "2/3", 0], ["Si", "6k", 0.4524, 0.0381, 0.25], ["O", "6k", 0.4069, 0.2635, 0.25], ["O", "12l", 0.1014, 0.4265, 0.1102]]}}, "values": {"formation_energy_eV_per_atom": -2.934, "energy_above_hull_meV_per_atom": 0, "band_gap_eV": 2.85, "gap_is_direct": true, "least_direct_gap_eV": 2.85, "density_g_per_cm3": 3.86, "volume_Å3_per_atom": 12.92, "magnetic_order": "antiferromagnetic", "kind_of_order_is_decided_in_this_method": true, "net_moment_μB_per_formula_unit": 0.0, "dimensions_of_bonding": 3, "is_polar": false, "nearest_neighbours_Å": {"Si–O": 1.61, "Mn–O": 1.88, "Ba–O": 2.76}, "neighbours": {"Ba": "12 O (6 at 2.76 and 6 at 3.37 Å)", "Mn": "6 O at 1.88 Å [MnO₆ octahedron]", "Si": "4 O (2 at 1.61, 1 at 1.64 and 1 at 1.65 Å) [SiO₄ tetrahedron, angles 103 to 114°]", "O1": "2 Si at 1.64 and 1.65 Å (132° apart) and 2 Ba at 3.37 Å", "O2": "1 Si at 1.61 Å, 1 Mn at 1.88 Å (Si–O–Mn 136°) and 1 Ba at 2.76 Å"}, "shortest_distances_of_other_pairs_Å": {"Si–Si": 3.01, "Mn–Si": 3.24, "Ba–Si": 3.74, "Ba–Mn": 3.8}, "lowest_mixture_of_other_formulas": [{"formula": "BaSi2O5", "space_group": "Pnma", "share_of_atoms": 0.5, "formation_energy_eV_per_atom": -3.268, "structure_is_from": "the Materials Project"}, {"formula": "SiO2", "space_group": "P3_221", "share_of_atoms": 0.268, "formation_energy_eV_per_atom": -3.12, "structure_is_from": "the Materials Project"}, {"formula": "BaMn8O16", "space_group": "P-1", "share_of_atoms": 0.223, "formation_energy_eV_per_atom": -2.064, "structure_is_by_analogy": true}, {"formula": "O2", "share_of_atoms": 0.009}], "energy_above_that_mixture_meV_per_atom": -4}, "notes_on_the_results": {"notes": ["Through its 12 O, Ba shares faces with 2 Ba, edges with 3 Mn and 6 Si, and corners with 6 Si. Through its 6 O, Mn shares edges with 3 Ba, and corners with 6 Si. Through its 4 O, Si shares edges with 2 Ba, and corners with 2 Ba, 2 Mn and 2 Si (Si–O–Si 132°).", "The relaxed crystal is itself among the listed phases, one built by analogy with a form of BaTiSi₃O₉.", "Occupations of the d shells' natural orbitals, out of 1 for each spin, with U = 1.7 eV on Mn: Mn, majority 0.99 × 3, 0.45 × 2 and minority 0.31 × 2, 0.12 × 3."]}, "run_times": {"relaxation_and_ground_state": ["The learned potential PET-OMat, first guess at the structure, which DFT may not use (28 atoms): 8 s on 4 vCPUs (AMD EPYC).", "r²SCAN+U single point, 4 runs (28 atoms, spin-polarised): from 22 s to 35 s (both of those: 48 k-points, light settings) on 4 vCPUs (AMD EPYC), summing to 1.9 min.", "r²SCAN+U single point, 6 runs (spin-polarised): from 16 s (56 atoms, 32 k-points, light settings) to 68 s (56 atoms, 72 k-points) on 16 vCPUs (AMD EPYC), summing to 3.5 min.", "r²SCAN+U relaxation (28 atoms, 48 k-points, spin-polarised, 5 steps): 19 s on 16 vCPUs (AMD EPYC).", "r²SCAN+U single point (28 atoms, 48 k-points, light settings): 25 s on 4 vCPUs (AMD EPYC).", "r²SCAN+U single point with band energies, 4 runs (56 atoms, 72 k-points, spin-polarised): from 72 s (bands at 6 k-points) to 2.3 min (bands at 39 k-points) on 16 vCPUs (AMD EPYC), summing to 7.3 min.", "Together these used 3.1 vCPU-hours."]}}